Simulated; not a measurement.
{"formula": "Pm2Ni3OsGe4", "space_group": "P-4m2", "property": "vacancy", "of": {"defect": "Ni vacancy", "site": ["Ni", "2g", 0, 0.5, 0.6223], "charge": 0}, "method": {"name": "r²SCAN supercell, relaxed in a fixed cell", "program": "our DFT code", "known_error": "In 25 pure metals the vacancy's energy was 0.3 eV from the measured one on average and up to 1.1 eV off; no alloy or metallic compound was checked, and of magnetic compounds only two oxides, whose O vacancies were 0.3 and 0.9 eV too high."}, "notes": ["It is in a supercell of 80 atoms that repeats every 11.6 Å.", "The 4f electrons of Pm are held in the core, so their moments are left out, and their number can't change beside a vacancy.", "In the compound the chemical potential of Ni is at most its element's, and wherever it is lower, the vacancy costs less by as much.", "An element's sites are numbered in the order in which the structure lists them.", "The values leave out spin–orbit coupling.", "The remaining notes are on the crystal's structure and ground state.", "Pm is calculated as trivalent, with its 4f electrons held in the core, so their moment and levels are left out. Its PAW file is pslibrary's, regenerated with an added f projector that was set by agreement with VASP.", "The ground state's values with spin–orbit coupling are our DFT code's without it, plus the changes that VASP finds in r²SCAN, since our DFT code can't add it with our PAW files that hold 4f electrons in the core."], "values": {"formation_energy_with_its_atom_put_in_its_element_eV": 1.26, "the_same_with_no_atom_moved_eV": 1.37, "element_as": "ferromagnetic fcc Ni (space group Fm-3m)", "change_of_net_moment_without_4f_moments_muB": 0.0}, "structure": {"cell": {"a": 4.105, "c": 9.887}, "sites": [["Pm", "2g", 0, 0.5, 0.2589], ["Ni", "1a", 0, 0, 0], ["Ni", "2g", 0, 0.5, 0.6223], ["Os", "1b", 0.5, 0.5, 0], ["Ge", "1c", 0.5, 0.5, 0.5], ["Ge", "1d", 0, 0, 0.5], ["Ge", "2g", 0, 0.5, 0.8642]], "relaxed_in": "r²SCAN", "starting_structure": "a calculated one from the Alexandria database"}, "ground_state": {"method": "r²SCAN", "program": "our DFT code", "energy_above_hull_meV_per_atom": 14, "magnetic_order_without_4f_moments": "none"}, "notes_on_the_results": {"notes": ["Of the sites that DFT relaxed, the cheapest is Ni2.", "Relaxing moves the nearest atoms: 5 Ge by between 0.09 Å inwards and 0.08 Å outwards.", "A learned potential (PET-OMat) gave DFT its first guesses, and found no other low minimum by pushing the atoms around this vacancy. Also relaxed: Ni1, 0.57 eV higher (its largest move is Ge's 0.13 Å). That comparison is only on the relaxation's coarser k-points."]}, "run_times": {"this_property": ["The learned potential PET-OMat, relaxations of a supercell with a vacancy (79 atoms, 2 defect positions): 43 s on 16 vCPUs (AMD EPYC).", "Our DFT code, r²SCAN relaxation in a fixed cell, 3 runs (16 k-points): from 68 s (79 atoms, 4 steps) to 2.1 min (80 atoms, 4 steps) on 16 vCPUs (Intel Xeon), summing to 4.9 min.", "Our DFT code, r²SCAN single point, 7 runs (79 atoms): from 60 s (16 k-points, spin-polarised) to 7.4 min (5×5×5 k-mesh) on 16 vCPUs, summing to 19 min.", "Our DFT code, r²SCAN single point, 2 runs (10 atoms): 18 s (128 k-points) and 63 s (1,000 k-points) on 4 vCPUs (Intel Xeon).", "Together these used 6.6 vCPU-hours.", "Its runs, timed or not, include those on the perfect crystal, but not any shared ones behind its element's energy."]}}